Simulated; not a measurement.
{"formula": "KLi2CeI6", "space_group": "R3", "property": "refractive index and optical absorption", "method": {"name": "r²SCAN+U by independent particles, moved to HSE06's gap, without excitons, local fields, phonons or spin–orbit coupling", "program": "dft", "known_error": "We have no test on magnets, and in our tests on 54 other crystals with direct gaps over 1.2 eV, it missed the refractive index measured below the gap by 3% on average."}, "notes": ["In a magnet one shift for all transitions is crude, and those within an ion's own shell, which colour many such crystals, are missing. If p, d or f levels of I form a band edge, spin–orbit coupling mixes them, which can brighten a weak or forbidden transition, though not one that parity forbids. r²SCAN+U misplaces the f levels of Ce, so the transitions from or to them are unreliable.", "Spin–orbit coupling, which is left out, splits a partly filled f shell, and may change the gap and this spectrum markedly.", "The onsets share the error of HSE06's gap. We have no test on such magnets, and in our tests on 44 magnetic insulators of 3d metals HSE06 missed the measured gap by 0.7 eV on average.", "Coordinates of k are in the reciprocal axes of the conventional cell.", "The remaining notes are on the crystal's structure and ground state.", "In our tests on UO₂, CeO₂ and CeF₃, the gap in r²SCAN+U was about 1 to 3 eV too narrow (against the measured gaps in Chen and Kaltsoyannis, J. Phys. Chem. C 126, 11426, 2022; Lukens et al., Chemical Science, 2023; and Itoh et al., Journal of Luminescence, 2009).", "r²SCAN+U can choose the wrong magnetic order, or give one to a crystal that really has none."], "caution": "The crystal's structure or ground state is in some doubt; see the notes after the results.", "values": {"refractive_index_at_long_wavelengths": 1.81, "electronic_permittivity": 3.29, "refractive_index_at_589_nm": 1.85, "birefringence_at_long_wavelengths": 0.007, "birefringence_at_589_nm": 0.008, "abbe_number": 32, "onset_of_direct_absorption_at_1_per_μm_eV": 4.64, "onset_above_band_gap_eV": 0.49, "onset_of_direct_absorption_at_10_per_μm_eV": 5.55, "direct_absorption_at_589_nm_per_μm": 0, "efficiency_of_an_ideal_solar_cell_0.5_μm_thick_by_direct_absorption_percent": 0.0}, "structure": {"cell": {"a": 7.947, "c": 21.594}, "sites": [["K", "3a", 0, 0, 0], ["Li", "3a", 0, 0, 0.1997], ["Li", "3a", 0, 0, 0.7056], ["Ce", "3a", 0, 0, 0.5143], ["I", "9b", 0.0019, 0.354, 0.4461], ["I", "9b", 0.0685, 0.7311, 0.2759]], "relaxed_in": "r²SCAN+U (U = 1 eV on Ce)", "starting_structure": "a calculated one from the Alexandria database"}, "ground_state": {"method": "r²SCAN+U", "program": "dft", "energy_above_hull_meV_per_atom": 41, "magnetic_order": "ferromagnetic", "kind_of_order_is_decided_in_this_method": false}, "notes_on_the_results": {"notes": ["Every transition is moved up by 2.06 eV, which makes the least direct gap 4.17 eV, as in HSE06. That is also its band gap, to within 0.02 eV.", "The transition across r²SCAN+U's least direct gap, at the zone-boundary point k = (0, 0.5, 1), is forbidden or nearly so: its Kane energy 2|p|²/m is under 0.01 eV. The first transition at that point whose mean Kane energy is 1 eV or more lies 2.07 eV higher.", "Direct absorption that is under 1 per μm, but can still matter in a thick piece, begins at the least direct gap of 4.17 eV.", "The polarisations' onsets lie close together: their spread, from where one reaches 1 per μm to where all do, is 0.01 eV.", "Up to 11 eV, the mean ε₂, smoothed by 0.1 eV, has peaks of 0.31 at 4.8 eV, 0.86 at 5.6 eV, 3.7 at 6.5 eV and 5.9 at 8.9 eV.", "The remaining notes are on the crystal's structure and ground state.", "The competing phase LiI in space group P6_3mc has its ions in tetrahedra, and isn't the usual form, which is rock salt.", "The magnetic order is undecided, since the lowest states are too close to rank with confidence. The spins lie 7.9 Å or more apart and hardly couple, so they would be paramagnetic at all but the lowest temperatures."]}, "run_times": {"this_property": ["HSE06 single point with band energies (10 atoms, 25 k-points, bands at 6 k-points, spin-polarised): 7.0 min on 16 vCPUs (Intel Xeon).", "r²SCAN+U single point with independent-particle optics, 2 runs (10 atoms, 128 k-points, spin-polarised): 74 s (1 k-point for the optics, 34 empty bands) and 7.8 min (78 empty bands, k·p interpolation between the k-points) on 16 vCPUs (Intel Xeon).", "Together these used 4.3 vCPU-hours."]}}